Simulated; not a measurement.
{"formula": "La2NbRh3As4", "space_group": "P-4m2", "property": "a calculation that gave no result", "of": {"calculation": "magnetocrystalline anisotropy", "settings": {"functional": "r2SCAN", "self-consistent": false}}, "method": {"name": "magnetocrystalline anisotropy, for the crystal as relaxed in r²SCAN", "program": "dft"}, "notes": ["The remaining notes are on the crystal's structure and ground state.", "r²SCAN can give a metal moments that are too large, or that the real one lacks, and can choose the wrong order."], "caution": "The crystal's structure or ground state is in some doubt; see the notes after the results.", "structure": {"cell": {"a": 4.362, "c": 10.164}, "sites": [["La", "2g", 0, 0.5, 0.2688], ["Nb", "1a", 0, 0, 0], ["Rh", "1b", 0.5, 0.5, 0], ["Rh", "2g", 0, 0.5, 0.6121], ["As", "1c", 0.5, 0.5, 0.5], ["As", "1d", 0, 0, 0.5], ["As", "2g", 0, 0.5, 0.8614]], "relaxed_in": "r²SCAN", "starting_structure": "a calculated one from the Alexandria database"}, "ground_state": {"method": "r²SCAN", "program": "dft", "energy_above_hull_meV_per_atom": 89, "magnetic_order": "ferromagnetic", "kind_of_order_is_decided_in_this_method": false}, "notes_on_the_results": {"notes": ["The anisotropy is not settled, since the spins' response to spin–orbit coupling could not be solved.", "The remaining notes are on the crystal's structure and ground state.", "The magnetic order is undecided, since the lowest states are too close to rank with confidence."]}, "run_times": {"this_calculation": ["r²SCAN single point with force-theorem magnetic anisotropy, stopped by an error (10 atoms, 216 k-points, spin-polarised): 42 s on 16 vCPUs (AMD EPYC)."]}}